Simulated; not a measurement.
{"formula": "RbLuZnO3", "space_group": "Cmcm", "property": "orbital make-up of the electronic states", "method": {"name": "r²SCAN, with Löwdin's projections of the states", "program": "our DFT code", "known_error": "In our tests on 61 crystals, our DFT code and VASP agreed within 0.05 eV on a centre and 1 point on a share nine times in ten, but another choice of orbitals often changes a share by 10 to 60% of itself, and typically moves a centre by 0.1 eV, or by 0.3 for an early metal's d and 0.7 for a metal's p."}, "notes": ["Our DFT code projects the states on free atoms' orbitals, made orthogonal by Löwdin's method, and our own script averages over energy, so counts and shares are approximate.", "A shell's centre is the mean energy of the middle 80% of its filled states, over all its element's atoms, and its marks are the means around their 10% and 90% points. Its count includes its share of the bonds, so a formally empty shell has one too.", "What a shell has below the lowest energy that is counted, as in the 2s bands of N, O and F, is left out, so its count can be short.", "In our tests against measurement (in arXiv:1505.05245 and arXiv:2007.11150), r²SCAN put the d states of Zn and Cd 1.6 to 3.2 eV too high.", "Energies are from the valence-band top, and states are counted down to −12 eV, or −17 for Rb 4p and Zn 3d. A shell may have gaps between its marks, so its centre is a mean and needn't be a level. Weight in a distant band can pull a mark far out, and the centre too.", "The shares of the highest filled and the lowest empty state are means over any states that are degenerate with them. Those within 0.3 eV can differ, since a flatter band nearby can outweigh that state.", "The d shell of Lu is wide enough to take in part of the neighbours' states, so its weight in the filled states can be too high.", "r²SCAN puts Lu's filled 4f levels too high, so their centre is too shallow, and their share of the highest filled states can be too high.", "These states are calculated without spin–orbit coupling, which would split Lu 4f and Rb 4p.", "The remaining notes are on the crystal's structure and ground state.", "The gap in r²SCAN is typically 20 to 30% too narrow, by our tests."], "caution": "Some of these results are doubtful; see the notes after them.", "structure": {"cell": {"a": 3.461, "b": 12.807, "c": 8.915}, "sites": [["Rb", "4c", 0, 0.2804, 0.25], ["Lu", "4a", 0, 0, 0], ["Zn", "4c", 0, 0.5573, 0.25], ["O", "4c", 0, 0.9681, 0.25], ["O", "8f", 0, 0.3929, 0.5502]], "relaxed_in": "r²SCAN", "starting_structure": "a calculated one from the Open Quantum Materials Database"}, "values": {"filled_shells": {"Rb 4p": {"electrons_per_atom": 6.0, "centre_eV": -9.97, "lower_mark_eV": -10.5, "upper_mark_eV": -9.7}, "Lu 5d": {"electrons_per_atom": 1.3, "centre_eV": -2.75, "lower_mark_eV": -5.1, "upper_mark_eV": -1.2}, "Lu 4f": {"electrons_per_atom": 14.0, "centre_eV": -1.92, "lower_mark_eV": -2.2, "upper_mark_eV": -1.3}, "Zn 3d": {"electrons_per_atom": 9.9, "centre_eV": -5.22, "lower_mark_eV": -5.6, "upper_mark_eV": -3.0}, "O 2p": {"electrons_per_atom": 5.1, "centre_eV": -1.89, "lower_mark_eV": -4.4, "upper_mark_eV": -0.3}}, "shares_within_0.3_eV_of_the_valence_band_top_percent": {"O 2p": 79, "Lu 4f": 10, "Zn 3d": 7, "the rest": 3}, "shares_within_0.3_eV_of_the_conduction_band_bottom_percent": {"O 2p": 8, "Lu 5d": 1, "Zn 3d": 1, "the rest": 89}, "shares_of_the_highest_filled_state_percent": {"O 2p": 80, "Lu 4f": 11, "Zn 3d": 7, "the rest": 2}, "shares_of_the_lowest_empty_state_percent": {"O 2p": 5, "Lu 5d": 1, "Zn 3d": 1, "the rest": 92}}, "ground_state": {"method": "r²SCAN", "program": "our DFT code", "energy_above_hull_meV_per_atom": 63, "magnetic_order": "none"}, "notes_on_the_results": {"notes": ["The highest energy at which Rb 4p holds most of the states is −9.52 eV, and the next band begins 3.80 eV above that.", "The rest of the states lies in shells that aren't named, such as most elements' outer s, or in no orbital, as between the atoms. At the conduction-band bottom it is so large that the named shells are a poor description. Most metals' empty p shells aren't projected on, so their neighbours' counts and shares take in part of that weight."]}, "run_times": {"this_property": ["Our DFT code, r²SCAN single point with density of states (12 atoms, 192 k-points, 2,023-point k-mesh for the density of states): 43 s on 16 vCPUs (Intel Xeon)."]}}